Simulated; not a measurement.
{"formula": "La4Ti3O12", "space_group": "R-3", "property": "Seebeck coefficient against doping and temperature", "of": {"carriers": "electrons"}, "method": {"name": "Boltzmann equation at a constant relaxation time, on HSE06's bands with spin–orbit coupling, as our own script fitted them to its levels and r²SCAN's", "program": "The DFT code and BoltzTraP2 26.3.1", "known_error": "In our only tests with gaps over 1 eV in r²SCAN, on three oxides and TiCoSb, whose gaps reach 2.2 eV, it fell short of all 14 measured coefficients, typically by a third. Our checks add no k-points between the lines that a note describes, so a value can occasionally be off by several times what they show, above all where many bands cross near an edge, as in a supercell."}, "notes": ["Each mass is that of one parabolic band with as many electrons and the same conductivity or Seebeck coefficient.", "While one sign of carrier conducts, the coefficient depends on how the relaxation time changes with energy, and not on its length. The second set of values has scattering in proportion to the density of states, which in doped crystals missed measurements by more, nearly always falling short, and sometimes had the wrong sign.", "Doping only moves the Fermi level in the static crystal's bands, which is crude at 10²¹ per cm³. Phonon drag and polarons are left out, and whether the crystal can be so doped or so heated isn't calculated.", "The remaining notes are on the crystal's structure and ground state.", "In a wide-gap oxide of Ti, V, Nb, Ta, Mo or W, the gap in r²SCAN is typically 0 to 15% below the measured edge of absorption, by our tests."], "caution": "Some of these results are doubtful; see the notes after them.", "structure": {"cell": {"a": 5.562, "c": 26.213}, "sites": [["La", "6c", 0, 0, 0.134], ["La", "6c", 0, 0, 0.2877], ["Ti", "3a", 0, 0, 0], ["Ti", "6c", 0, 0, 0.4245], ["O", "18f", -0.0011, 0.4408, 0.2921], ["O", "18f", 0.0056, 0.5697, 0.8778]], "relaxed_in": "r²SCAN", "starting_structure": "a measured one from the Crystallography Open Database"}, "values": {"net_doping_per_cm3": [1e+18, 1e+19, 1e+20, 1e+21], "seebeck_coefficient_microvolt_per_K": {"300 K": [-713, -516, -328, -174], "600 K": [-818, -619, -422, -228], "900 K": [-845, -646, -448, -249]}, "seebeck_coefficient_with_scattering_by_density_of_states_microvolt_per_K": {"300 K": [-568, -371, -188, -92], "600 K": [-744, -546, -353, -193], "900 K": [-818, -620, -423, -237]}, "seebeck_coefficient_by_axis_microvolt_per_K": {"a": {"300 K": [-726, -529, -340, -182], "600 K": [-823, -625, -427, -231], "900 K": [-847, -649, -450, -251]}, "c": {"300 K": [-609, -411, -218, -41], "600 K": [-697, -499, -301, -107], "900 K": [-744, -546, -348, -152]}}, "conductivity_over_relaxation_time_1e18_per_ohm_m_s": {"300 K": [0.01, 0.1, 0.99, 9.0], "600 K": [0.0086, 0.086, 0.86, 8.3], "900 K": [0.0078, 0.078, 0.77, 7.6]}, "conductivity_over_relaxation_time_by_axis_1e18_per_ohm_m_s": {"a": {"300 K": [0.014, 0.14, 1.3, 13], "600 K": [0.012, 0.12, 1.2, 12], "900 K": [0.011, 0.11, 1.1, 11]}, "c": {"300 K": [0.0035, 0.035, 0.31, 1.4], "600 K": [0.0011, 0.011, 0.11, 0.72], "900 K": [0.00061, 0.0061, 0.059, 0.46]}}, "fermi_level_above_the_conduction_band_bottom_eV": {"300 K": [-0.13, -0.07, -0.01, 0.07], "600 K": [-0.34, -0.23, -0.11, 0.02], "900 K": [-0.58, -0.4, -0.22, -0.03]}, "conductivity_mass_in_electron_masses": {"300 K": [2.8, 2.8, 2.8, 3.1], "600 K": [3.3, 3.3, 3.3, 3.4], "900 K": [3.6, 3.6, 3.6, 3.7]}, "seebeck_mass_in_electron_masses": {"300 K": [5.5, 5.5, 5.9, 7.7], "600 K": [6.1, 6.1, 6.2, 6.1], "900 K": [5.1, 5.1, 5.0, 4.8]}, "highest_power_factor_over_relaxation_time_1e10_W_per_m_K2_s": {"300 K": 27, "600 K": 43, "900 K": 47}, "doping_at_that_power_factor_per_cm3": {"300 K": 1e+21, "600 K": 1e+21, "900 K": 1e+21}, "seebeck_coefficient_at_that_power_factor_microvolt_per_K": {"300 K": -174, "600 K": -228, "900 K": -249}, "gap_of_these_bands_eV": 4.55}, "ground_state": {"method": "r²SCAN", "program": "dft", "energy_above_hull_meV_per_atom": 9, "magnetic_order": "none"}, "notes_on_the_results": {"notes": ["The bands are r²SCAN's, corrected by a fit to HSE06's own levels at 35 k-points. Near the edges the fit misses a point that is left out of it by about 3 meV, on average.", "The bands have a gap of 4.55 eV, against a gap of 3.42 eV in r²SCAN with spin–orbit coupling. HSE06 places f bands only roughly, so these results would be unreliable if the narrow f bands of La lay near a band edge, which this calculation doesn't tell.", "Within 0.3 eV of their bottom, the conduction bands have minima at Γ (one valley), at Γ (one valley, 0.02 eV higher) and at Γ (one valley, 0.09 eV higher).", "The sums count the calculated bands' states within 1.2 eV of the band edges, with BoltzTraP2's limit on the Fermi function's argument (fd._FD_XMAX) set to 60. For the second set, our script finds the mean squared velocity at each energy in bins of 0.005 meV, on up to eight randomly shifted k-meshes.", "BoltzTraP2 interpolated the bands from 482 k-points that symmetry leaves distinct, and misses further points near the edges by about 1 meV. The crystal's lattice planes lie up to 8.7 Å apart, so each k-point near a band edge was put on a line of 16 across the zone, at right angles to those planes. As a check, the sums were repeated with lines of half as many, and with a Fourier series that is smoother from one line to the next, each time with other random shifts. That changes the given tables of Seebeck coefficients and conductivities by 1% or less, with a coefficient's size taken as at least 86 μV/K and at most 500.", "The values without an axis are for grains of all orientations side by side. It can conduct under 5% as well along c as it does at best, so the coefficient there is of little use.", "The highest power factor is sought among the dopings of 10¹⁷ to 10²¹ per cm³ that give the coefficient the carriers' own sign, and leave the Fermi level within 0.5 eV of the gap. At 300, 600 and 900 K it is still rising at one of those limits."]}, "run_times": {"this_property": ["r²SCAN+SOC single point with band energies, 10 runs (19 atoms, 49 k-points): from 17 s (bands at 3 k-points) to 5.9 min (bands at 75 k-points) on 16 vCPUs, summing to 28 min.", "Gaussian-process model of a hybrid's correction to the bands, 3 runs: 2 s each on 4 vCPUs (AMD EPYC), summing to 6 s.", "HSE06+SOC single point with band energies, 3 runs (19 atoms, 25 k-points, light settings): from 8.3 min to 12 min (both of those: bands at 9 k-points) on 16 vCPUs (AMD EPYC), summing to 32 min.", "BoltzTraP2, band interpolation and Boltzmann transport, 3 runs (19 atoms, 22 bands): from 33 s to 36 s (both of those: 482 irreducible k-points) on 4 vCPUs (AMD EPYC), summing to 1.7 min.", "BoltzTraP2, band interpolation and search for valleys (19 atoms, 22 bands, 190 irreducible k-points): 5 s on 4 vCPUs (AMD EPYC).", "Together these used 16 vCPU-hours."]}}